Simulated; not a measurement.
{"fragment": "MoOI", "formula": "MoOI", "face": "Mo₃Si(110)", "about": "Part of a network of reactions for the thermal atomic layer deposition of Mo3Si on itself. The slab was cut from the crystal at rev-vdW-DF2's lattice (a = 4.891 Å), and is 6.7 Å thick, with its lowest 44% of atoms held and Si outermost. In rev-vdW-DF2 it had the lowest surface energy of 15 endings of 5 low-index faces that aren't polar, each in its smallest cell, at chemical potentials midway between those of the film's equilibria with its two neighbouring solids. In rev-vdW-DF2's tests of this slab with Cl, CO and an adatom, a finer k-mesh than the energies' moved an energy of adsorption by up to 0.008 eV (0.5%), a wider cell (where the site was the same) by 0.005 eV (0.3%), and more held layers by 0.05 eV (3.1%), where the percentages are of those energies' mean size.", "method": "Plane-wave PAW DFT. rev-vdW-DF2 made the structures and vibrations, from starts that learned potentials proposed, and r²SCAN+rVV10, optB88-vdW and RPBE are single points on those structures. optB88-vdW is close kin to rev-vdW-DF2, so their agreement shows little, and RPBE has no dispersion, so it binds large fragments too weakly. A star marks what is adsorbed. Each fragment is alone in its cell on a clean face, where a film that grows is crowded and rough. Energies are electronic, with no zero-point energy unless they say so. The slab is Mo48Si24, with its lowest 32 atoms held, in a cell of 1.35 nm² by 22.5 Å, with a dipole correction. Its k-mesh is 2×2 shifted for structures and 3×3 shifted for energies, which are extrapolated from a Gaussian smearing of 0.2 eV. Each energy had a search for lower electronic states. rev-vdW-DF2's also tested for a magnet, and the other methods have spin only where it found one. Free molecules and solids were relaxed in rev-vdW-DF2 too, in cells and meshes of their own, and each method has one cutoff for them and the slab. Atoms count as bonded within 1.22 times the sum of their covalent radii plus 0.1 Å, and hollows of different stacking aren't told apart. Wavenumbers are with the slab held still, so by the reduced mass the stretch of a bond to one of its atoms is too low, by up to about half where that atom is much the lighter.", "search": "The learned potential PET-MAD relaxed 112 starts, which were made by docking it at random sites. It then tried 64 changes to the lowest. Another learned potential relaxed 144 more starts. DFT relaxed 5 of the proposed structures.", "known_errors": ["Against 9 binding energies of H, O and small molecules on Ru, Rh and Ir, derived from measurements, the mean absolute error was 0.33 eV (29% of the mean size) in rev-vdW-DF2, 0.49 (43%) in r²SCAN+rVV10, 0.33 (29%) in optB88-vdW and 0.29 (25%) in RPBE. In rev-vdW-DF2, all of them were too strong. RPBE's error is mostly that of NH₃ and two alkanes, which it binds too weakly or not at all. In rev-vdW-DF2, 7 differences between them of over 0.2 eV (0.61 on average) were 25% off, and 100% had the right sign. So rev-vdW-DF2 missed our pass mark (0.2 eV and 25%, with differences under 50% off and 85% right in sign). Trends between faces are barely tested. No measured case had a halogen, a precursor or a large ligand, or was on Mo or a compound.", "In all 26 whole reactions that were checked against tabulated enthalpies (of metal halides, carbonyls and RuO₄), all four methods put the way from the gaseous precursor to the film too far uphill, by a mean 1.6 to 1.9 eV a molecule (47% to 57% of the mean size). Their spread doesn't show this error, and how it's shared among the steps is unknown.", "A random 75 early fragments were searched again, about three times as hard and from another seed. In rev-vdW-DF2 that found a state over 0.1 eV lower (3% of a mean formation energy) in 6 of them, by at most 0.8 eV. The larger ones among them had had about 50 to 65 starts on PET-MAD, where later ones have 112."], "first_starts_that_became_something_else_on_PET-MAD": {"MoO* + I*": 1}, "adsorption_energy_eV": {"reaction": "MoOI(g) → MoOI*", "unpaired_electrons_in_the_gas": 3, "rev-vdW-DF2": -5.53, "r²SCAN+rVV10": -5.38, "optB88-vdW": -5.38, "RPBE": -4.0, "range": "1.53 eV, 30% of their mean size (0.15 eV without RPBE)", "signs": "agree"}, "formation_energy_eV": {"reaction": "Mo(solid) + HI(g) + H2O(g) → MoOI* + 1.5 H2(g)", "rev-vdW-DF2": -2.1, "r²SCAN+rVV10": -2.15, "optB88-vdW": -2.23, "RPBE": -1.29, "range": "0.94 eV, 48% of their mean size (0.13 eV without RPBE)", "signs": "agree"}, "desorption": {"about": "Whole, by detailed balance with an ideal gas, assuming that every collision sticks with no barrier, on 15 sites a nm². It may react sooner. The adsorbate's atoms vibrate harmonically on a rigid slab, with imaginary modes and those under 50 cm⁻¹ raised to that, which understates the entropy of what is loosely bound.", "°C": [200, 300, 400], "rev-vdW-DF2_zero_point_change_on_adsorbing_eV": 0.03, "free_energy_of_adsorption_at_10_Pa_eV": {"rev-vdW-DF2": [-4.03, -3.73, -3.44], "r²SCAN+rVV10": [-3.88, -3.58, -3.28], "optB88-vdW": [-3.88, -3.58, -3.29], "RPBE": [-2.49, -2.19, -1.9]}, "log10_rate_constant_per_s": {"rev-vdW-DF2": [-39.2, -29.1, -22.1], "r²SCAN+rVV10": [-37.6, -27.8, -20.9], "optB88-vdW": [-37.6, -27.8, -21.0], "RPBE": [-22.8, -15.6, -10.6], "range": [16.4, 13.5, 11.5], "range_without_RPBE": [1.6, 1.3, 1.2]}}, "in_rev-vdW-DF2": {"bonded": "Mo to 3 Mo and 2 Si; I to 1 Mo; O to 1 Mo and 1 Si", "bonds_to_the_slab_Å": {"Mo1–Si(s)": [2.45, 2.54], "Mo1–Mo(s)": [2.66, 2.69, 3.03], "I2–Mo(s)": [3.01], "O3–Si(s)": [1.75], "O3–Mo(s)": [2.25]}, "own_bonds_Å": {"Mo1–I2": 2.81, "Mo1–O3": 2.02}, "bader_charge_e": -1.11, "bader_charges_e": {"Mo1": 0.6, "I2": -0.39, "O3": -1.33}, "work_function_eV": {"clean": 4.7, "with_it": 4.75}, "d_band_centre_of_the_bonded_atoms_when_clean_eV": -0.34, "largest_move_of_a_slab_atom_Å": 0.14, "wavenumbers_cm-1": "49 61 85 150 180 192 231 424 485", "poses_and_their_eV_above_it_on_the_structures_mesh": [["Mo to 3 Mo and 2 Si; I to 1 Mo; O to 1 Mo and 1 Si", 0.0], ["Mo to 3 Mo and 3 Si; I to 1 Si; O to 1 Si", 0.12], ["Mo to 4 Mo and 2 Si; I to 1 Mo; O to 1 Mo", 0.25]], "structure_Å": "Mo1 0.00 0.00 0.92; I2 -0.48 2.40 2.31; O3 0.51 -1.94 1.16; Mo(s) -0.43 0.75 -1.59; Mo(s) 1.59 -0.66 -1.57; Mo(s) -0.85 -2.03 -0.63; Si(s) 1.73 1.49 0.04; Si(s) -2.40 0.02 0.10; Mo(s) -0.03 3.42 -0.48; Si(s) 1.56 -2.85 0.10"}, "run_times": ["a search for a fragment's poses with the learned potential PET-MAD (75 atoms): 508 s on 16 vCPUs (Intel Xeon).", "relaxations with a learned potential, and not DFT (75 atoms): 15 s on one shared H100.", "rev-vdW-DF2 relaxation of a slab, 6 runs (72 to 75 atoms): 31 to 402 s each on 16 vCPUs (AMD EPYC, Intel Xeon).", "rev-vdW-DF2 single point on a slab, with a search for lower electronic states, 3 runs (72 to 75 atoms): 19 to 303 s each on 16 vCPUs (AMD EPYC).", "r²SCAN+rVV10 single point on a slab, with a search for lower electronic states, 2 runs (72 to 75 atoms): 95 to 176 s each on 16 vCPUs (AMD EPYC).", "optB88-vdW single point on a slab, with a search for lower electronic states, 2 runs (72 to 75 atoms): 30 to 103 s each on 16 vCPUs (AMD EPYC, Intel Xeon).", "RPBE single point on a slab, with a search for lower electronic states, 2 runs (72 to 75 atoms): 37 to 39 s each on 16 vCPUs (AMD EPYC).", "rev-vdW-DF2 force constants of an adsorbate by finite differences in the DFT code (75 atoms): 231 s on 16 vCPUs (AMD EPYC)."]}